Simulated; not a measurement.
{"formula": "CsKAgF6", "space_group": "C2", "property": "Bader charges", "method": {"name": "r²SCAN, with Bader's analysis of the density", "program": "our DFT code", "known_error": "In our tests on over 100 crystals, our DFT code's and VASP's mean charges of an element differed by 0.01 e in the median, and by about 0.3 e at most, in perchlorates, where our DFT code's match a calculation with all the electrons."}, "notes": ["Sites are numbered by element in the order of the structure's list, and are given only where an element's atoms differ by 0.05 e or more.", "A Bader charge is not an oxidation state: in a salt it's usually smaller, and in an alloy it also counts how the atoms share the space.", "Our own script averages the atoms' charges, and gives any maximum of the density on a bond between two like atoms of a non-metal or metalloid to those atoms.", "The remaining notes are on the crystal's structure and ground state.", "r²SCAN can choose the wrong magnetic order, or give one to a crystal that really has none."], "caution": "The crystal's structure or ground state is in some doubt; see the notes after the results.", "structure": {"cell": {"a": 6.456, "b": 10.674, "c": 5.902, "beta": 89.48}, "sites": [["Cs", "2a", 0, 0, 0], ["K", "2b", 0, 0.3245, 0.5], ["Ag", "2b", 0, 0.6665, 0.5], ["F", "4c", 0.1295, 0.5381, 0.318], ["F", "4c", 0.1311, 0.7944, 0.318], ["F", "4c", 0.239, 0.1689, 0.2901]], "relaxed_in": "r²SCAN", "starting_structure": "a calculated one from the Alexandria database"}, "values": {"mean_charges_e": {"Cs": 0.96, "K": 0.91, "Ag": 1.79, "F": -0.61}, "charges_of_unlike_sites_e": {"F1": -0.58, "F2": -0.58, "F3": -0.66}, "mean_basin_volumes_Å3": {"Cs": 38.0, "K": 19.9, "Ag": 11.1, "F": 17.5}}, "ground_state": {"method": "r²SCAN", "program": "our DFT code", "energy_above_hull_meV_per_atom": 56, "magnetic_order": "ferromagnetic", "kind_of_order_is_decided_in_this_method": false}, "notes_on_the_results": {"notes": ["The basins leave out 15% of the cell, where the density is under 0.001 electrons per bohr³.", "The remaining notes are on the crystal's structure and ground state.", "The magnetic order is undecided, since the lowest states are too close to rank with confidence.", "Without a U, the gap in r²SCAN of a compound with moments on an open d shell can be several times too narrow."]}, "run_times": {"this_property": ["Our DFT code, r²SCAN single point with Bader charges (9 atoms, 192 k-points, spin-polarised): 37 s on 16 vCPUs (Intel Xeon)."]}}